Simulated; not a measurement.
{"formula": "C9H7ClN2S2", "space_group": "P2_1", "property": "effective masses", "method": {"name": "r²SCAN+rVV10 without spin–orbit coupling or phonons, as the bare bands' conductivity masses, averaged over each edge's carriers at 300 K", "program": "The DFT code and BoltzTraP2 26.3.1"}, "notes": ["A carrier's mass is the harmonic mean over directions.", "The distance to the next band is the least at one k-point, among the states within 0.1 eV of the edge.", "Coordinates of k are in the reciprocal axes of the conventional cell."], "caution": "Some of these results are doubtful; see the notes after them.", "structure": {"cell": {"a": 3.802, "b": 22.771, "c": 5.917, "beta": 102.98}, "sites": [["C", "2a", 0.0102, 0, 0.2033], ["C", "2a", 0.2625, 0.0865, 0.1967], ["C", "2a", 0.2683, 0.4357, 0.0753], ["C", "2a", 0.291, 0.0842, 0.4321], ["C", "2a", 0.2653, 0.8092, 0.5946], ["C", "2a", 0.2855, 0.7837, 0.8073], ["C", "2a", 0.4407, 0.3818, 0.1556], ["C", "2a", 0.4562, 0.1277, 0.6121], ["C", "2a", 0.4225, 0.8654, 0.6166], ["H", "2a", 0.139, 0.7883, 0.4326], ["H", "2a", 0.2398, 0.4674, 0.2086], ["H", "2a", 0.255, 0.1477, 0.6945], ["H", "2a", 0.3674, 0.1225, 0.1119], ["H", "2a", 0.3392, 0.6071, 0.2509], ["H", "2a", 0.4379, 0.8936, 0.4716], ["H", "2a", 0.4173, 0.6627, 0.4678], ["N", "2a", 0.1047, 0.0401, 0.0684], ["N", "2a", 0.1547, 0.447, 0.8568], ["S", "2a", 0.1144, 0.0184, 0.4959], ["S", "2a", 0.5052, 0.3271, 0.9649], ["Cl", "2a", 0.1271, 0.7158, 0.8563]], "relaxed_in": "r²SCAN+rVV10", "starting_structure": "a measured one from the Crystallography Open Database"}, "values": {"electron_mass_mₑ": 3.4, "electron_masses_by_direction_mₑ": {"at 22° from [101]": 1.8, "at 3° from [10−1]": 4.3, "along b": 12}, "electron_density_of_states_mass_mₑ": 3.5, "effective_density_of_conduction_states_at_300_K_per_cm3": 1.6e+20, "conduction_bottom_at": "zone-boundary point k = (0.5, 0, 0)", "distance_to_the_next_conduction_band_eV": 0.0, "hole_mass_mₑ": 9.5, "hole_masses_by_direction_mₑ": {"along b": 6.1, "at 3° from a": 8.4, "at 3° from the normal to the ab plane": 30}, "hole_density_of_states_mass_mₑ": 9.9, "effective_density_of_valence_states_at_300_K_per_cm3": 7.8e+20, "valence_top_at": "near k = (0.44, 0, −0.21)", "distance_to_the_next_valence_band_eV": 0.0}, "ground_state": {"method": "r²SCAN+rVV10", "program": "dft", "energy_above_hull_meV_per_atom": 323, "magnetic_order": "none"}, "notes_on_the_results": {"notes": ["A check of the slopes at some points suggests that the interpolation makes the holes about 8% too light.", "The remaining notes are on the crystal's structure and ground state.", "Its volume ends 7% smaller than in the measured structure from which it began. The calculation leaves out thermal and zero-point expansion.", "In our tests on crystals of molecules, so narrow a gap in r²SCAN+rVV10 was typically 25 to 40% narrower than HSE06's, which may itself be too narrow."], "on_the_method": {"known_error": "We have no test on crystals of molecules or on bands as narrow as its electrons' and holes', whose masses depend strongly on the functional, and whose real carriers often hop as small polarons."}}, "run_times": {"this_property": ["r²SCAN+rVV10 single point with band energies, 6 runs (42 atoms, 21 k-points): from 10 s (bands at 1 k-point) to 91 s (bands at 320 k-points) on 16 vCPUs, summing to 5.0 min.", "BoltzTraP2, band interpolation and Boltzmann transport (42 atoms, 4 bands, 322 irreducible k-points): 4 s on 4 vCPUs (AMD EPYC).", "Together these used 80 vCPU-minutes."]}}